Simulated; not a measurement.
{"formula": "CaMgSiO4", "space_group": "Pnma", "property": "lattice thermal conductivity", "of": {"temperature_K": 300}, "method": {"name": "the phonons' Boltzmann equation with three-phonon, four-phonon and isotope scattering, and wave-like tunnelling between branches, on forces from r²SCAN", "program": "The DFT code, phono3py 4.13 and FourPhonon 1.3, with our own scripts for the force constants", "known_error": "In our test of r²SCAN near 300 K on 44 crystals that are bonded in three dimensions, it lay typically 13% above single crystals' measured values and 50% above polycrystals', and one in ten was off by a factor of 2."}, "notes": ["The conductivity is a mean over directions, for the perfect lattice as it is at 0 K, whether or not that survives to this temperature.", "The force constants were fitted to the forces in 50 randomly displaced supercells, with Born charges found by perturbation theory with r²SCAN.", "The strongest bonds set the cubic forces' share, which says little of a loosely held atom.", "The carriers' medians are weighted by the heat that each mode carries, and that of the free path needn't be the product of the other two. These medians follow whichever modes still carry the heat, so more scattering can raise them.", "Branches are counted from the lowest at each wavevector.", "The phonons' mesh has 189 wavevectors, and a listed mode's share of the heat is that of all its equivalent wavevectors together. The modes nearest Γ also stand for the longer waves that the mesh misses, so their shares, and those of the lowest frequencies, depend on the mesh.", "Tunnelling between branches is in the conductivity, and is left out of the shares of the heat and of the medians.", "The grains' walls are taken to scatter every phonon. The values by axis within one grain have the bulk crystal's tunnelling.", "An element's sites are numbered in the order in which the structure lists them.", "Wavevectors q are in the reciprocal axes of the conventional cell.", "The remaining notes are on the crystal's structure and ground state.", "The gap in r²SCAN is typically 20 to 30% too narrow, by our tests."], "caution": "The crystal's structure or ground state is in some doubt; see the notes after the results.", "values": {"conductivity_W_per_m_K": 6.8, "conductivity_by_axis_W_per_m_K": {"a": 5.1, "b": 7.7, "c": 7.7}, "isotopically_pure_conductivity_W_per_m_K": 7.0, "conductivity_in_100_nm_grains_W_per_m_K": 4.9, "conductivity_by_axis_within_one_100_nm_grain_W_per_m_K": {"a": 3.5, "b": 5.5, "c": 5.7}, "frequency_below_which_heat_is_carried_in_100_nm_grains_cm-1": {"50%": 108, "90%": 243}, "percent_of_heat_by_the_lowest_three_branches_in_100_nm_grains": 53, "lattice_thermal_diffusivity_mm2_per_s": 2.9, "isochoric_heat_capacity_MJ_per_m3_K": 2.37, "heat_carriers": {"median_free_path_nm": 26, "median_speed_km_per_s": 4.0, "median_lifetime_ps": 6.2, "percent_of_heat_capacity_that_carries_half_the_heat": 1.1}, "frequency_below_which_heat_is_carried_cm-1": {"50%": 89, "90%": 214}, "percent_of_heat_by_frequency_cm-1": {"0 to 50": 18, "50 to 100": 39, "100 to 150": 23, "150 to 200": 9, "200 to 250": 5, "250 to 300": 2, "over 300": 5}, "percent_of_heat_by_branch": {"1": 22, "2": 26, "3": 15, "4": 7, "5": 7, "6": 2, "7 to 84": 21}, "modes_that_carry_the_most_heat": [{"branch": 2, "at": "q = (0, 1/7, 1/9)", "equivalent_wavevectors": 4, "frequency_cm-1": 49, "speed_km_per_s": 4.5, "lifetime_ps": 47, "percent_of_heat": 5.5}, {"branch": 2, "at": "q = (1/3, 1/7, 1/9)", "equivalent_wavevectors": 8, "frequency_cm-1": 66, "speed_km_per_s": 4.2, "lifetime_ps": 17, "percent_of_heat": 3.5}, {"branch": 3, "at": "q = (0, 0, 1/9)", "equivalent_wavevectors": 2, "frequency_cm-1": 66, "speed_km_per_s": 8.4, "lifetime_ps": 13, "percent_of_heat": 2.9}, {"branch": 3, "at": "q = (0, 1/7, 0)", "equivalent_wavevectors": 2, "frequency_cm-1": 58, "speed_km_per_s": 7.6, "lifetime_ps": 16, "percent_of_heat": 2.9}, {"branch": 2, "at": "q = (1/3, 0, 1/9)", "equivalent_wavevectors": 4, "frequency_cm-1": 56, "speed_km_per_s": 4.3, "lifetime_ps": 22, "percent_of_heat": 2.8}, {"branch": 1, "at": "q = (0, 1/7, 0)", "equivalent_wavevectors": 2, "frequency_cm-1": 31, "speed_km_per_s": 4.2, "lifetime_ps": 52, "percent_of_heat": 2.8}, {"branch": 3, "at": "q = (1/3, 0, 0)", "equivalent_wavevectors": 2, "frequency_cm-1": 69, "speed_km_per_s": 6.0, "lifetime_ps": 14, "percent_of_heat": 2.4}, {"branch": 4, "at": "q = (1/3, 1/7, 0)", "equivalent_wavevectors": 4, "frequency_cm-1": 91, "speed_km_per_s": 6.3, "lifetime_ps": 8.3, "percent_of_heat": 2.3}], "heat_capacity_weighted_anharmonic_linewidth_percent_of_frequency": 1.5, "cubic_forces_at_classical_thermal_displacements_percent_of_harmonic": 14, "four_phonon_percent_of_heat_carrying_phonons_scattering": 5, "tunnelling_percent_of_conductivity": 6}, "measured": ["Measured: thermal conductivity 3.19 W/(m K) (monticellite, 298 K).", "Measured: thermal conductivity 3.18 W/(m K) (monticellite, 298 K).", "Measured: thermal conductivity 3.31 W/(m K) (polycrystal, 98.3% dense, 308 K, steady state on a machined disk)."], "structure": {"cell": {"a": 11.091, "b": 6.366, "c": 4.815}, "sites": [["Ca", "4c", 0.2236, 0.25, 0.4777], ["Mg", "4a", 0, 0, 0], ["Si", "4c", 0.4194, 0.25, 0.911], ["O", "4c", 0.0518, 0.25, 0.7476], ["O", "4c", 0.4232, 0.25, 0.2469], ["O", "8d", 0.1469, 0.5448, 0.2723]], "relaxed_in": "r²SCAN", "starting_structure": "a measured one from the Crystallography Open Database"}, "ground_state": {"method": "r²SCAN", "program": "dft", "energy_above_hull_meV_per_atom": 0, "magnetic_order": "none"}, "notes_on_the_results": {"notes": ["The conductivity would be 5% higher without four-phonon scattering, and unchanged in the relaxation-time approximation.", "Our own correction for the longest sound waves, which phono3py's mesh samples poorly, gives 15% of the conductivity.", "Tunnelling isn't calculated again for the mean values without four-phonon scattering, with one isotope of each element and in grains, but is held at 0.42 W/(m K).", "By the fitted force constants, the lowest optical mode at Γ is 95 cm⁻¹, moving the atoms mostly along b, with 46% of its kinetic energy on O (16% on O1 and 16% on O3), 24% on Mg and 22% on Si; and the lowest mode of the waves that double the cell, at q = (1/2, 0, 0), is 59 cm⁻¹, moving the atoms mostly along b, with 42% of its kinetic energy on O (20% on O3 and 12% on O1), 22% on Ca, 19% on Si and 17% on Mg.", "A separate calculation of its harmonic spectrum, by frozen waves, found no imaginary mode at its own wavevectors.", "The remaining notes are on the crystal's structure and ground state.", "Learned potentials relaxed some other structures of this formula and put them higher, and DFT didn't calculate them, so one may still be lower."]}, "run_times": {"this_property": ["Drawing of randomly displaced supercells: 2 s on 4 vCPUs (AMD EPYC).", "r²SCAN single point, 54 runs: from 8 s (84 atoms, 3 k-points) to 25 s (140 atoms, 6 k-points) on 16 vCPUs (AMD EPYC), summing to 13 min.", "r²SCAN DFPT permittivity and Born charges with their ground state (28 atoms, 24 k-points, further k-points of its own for the field's response): 54 s on 4 vCPUs (Intel Xeon 6975P-C).", "phono3py and FourPhonon, phonon Boltzmann transport with three-phonon scattering and randomly sampled four-phonon processes, after a fit of force constants to given forces (28 atoms, 189 three-phonon q-points): 9.8 min on 16 vCPUs (AMD EPYC).", "Together these used 6.1 vCPU-hours."]}}